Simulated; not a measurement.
{"formula": "In2Cr3O8", "space_group": "C2/m", "property": "relaxed structure and formation energy", "method": {"name": "r²SCAN+U (U = 1 eV on Cr)", "program": "dft", "known_error": "On oxides and halides with a U in our tests, it missed measured formation enthalpies by 0.03 eV per atom and volumes by 1% on average. Its competing phases and elements may have used any of our builds. Put on one zero, their energies agreed within 0.13 meV per atom in nine of ten, but about one magnetic run in fifty ended in another state."}, "notes": ["The hull is built from a list of measured and predicted phases of these elements, in the same method. Most of those were relaxed by a learned potential and then loosely by DFT, which in a few left the potential's cell as it was.", "The energies of the metals with a U, and of O₂, F₂ and Cl₂, each have a shift that is fitted to measured formation enthalpies.", "The states at the Fermi level are averaged over about 0.1 eV.", "A label such as Cr1 counts that element's sites, in the structure's order.", "The formation energy is relative to tetragonal In, Cr's fitted energy and O₂'s fitted energy.", "Our list of phases has no other structure of this formula, so none was compared.", "r²SCAN+U can choose the wrong magnetic order, or give one to a crystal that really has none."], "caution": "Some of these results are doubtful; see the notes after them.", "structure": {"cell": {"a": 10.595, "b": 5.896, "c": 4.946, "beta": 110.06}, "sites": [["In", "4i", 0.2767, 0, 0.8383], ["Cr", "2a", 0, 0, 0], ["Cr", "4h", 0, 0.2578, 0.5], ["O", "4i", 0.1049, 0, 0.4177], ["O", "4i", 0.3988, 0, 0.5769], ["O", "8j", 0.1164, 0.2244, 0.9008]], "relaxed_in": "r²SCAN+U (U = 1 eV on Cr)", "before_relaxation": {"source": "a calculated one from the Alexandria database", "space_group": "C2/m", "cell": {"a": 10.686, "b": 5.975, "c": 5.087, "beta": 109.96}, "sites": [["In", "4i", 0.2777, 0, 0.8404], ["Cr", "2a", 0, 0, 0], ["Cr", "4h", 0, 0.2577, 0.5], ["O", "4i", 0.1035, 0, 0.4156], ["O", "4i", 0.3961, 0, 0.5766], ["O", "8j", 0.1161, 0.2259, 0.8968]]}}, "values": {"formation_energy_eV_per_atom": -2.114, "energy_above_hull_meV_per_atom": 25, "band_gap_eV": 0.0, "states_at_fermi_level_per_eV_per_atom": 0.32, "unenhanced_sommerfeld_coefficient_mJ_per_K2_per_mol_of_atoms": 0.74, "density_g_per_cm3": 5.88, "volume_Å3_per_atom": 11.16, "magnetic_order": "antiferromagnetic", "kind_of_order_is_decided_in_this_method": false, "net_moment_μB_per_formula_unit": 0.0, "dimensions_of_bonding": 3, "is_polar": false, "nearest_neighbours_Å": {"Cr–O": 1.9, "In–O": 2.12}, "neighbours": {"In": "6 O at 2.12 to 2.26 Å [InO₆ trigonal prism]", "Cr1": "6 O at 1.98 Å [CrO₆ octahedron, angles 84 to 96°]", "Cr2": "6 O (2 at 1.90, 2 at 1.95 and 2 at 2.01 Å) [CrO₆ octahedron, angles 81 to 98°]", "O1": "3 Cr (1 at 1.98 and 2 at 2.01 Å) and 1 In at 2.25 Å", "O2": "2 Cr at 1.90 Å (97° apart) and 1 In at 2.12 Å", "O3": "2 Cr at 1.95 and 1.98 Å and 2 In at 2.14 and 2.26 Å"}, "shortest_distances_of_other_pairs_Å": {"Cr–Cr": 2.86, "In–Cr": 3.22, "In–In": 3.49}, "lowest_mixture_of_other_formulas": [{"formula": "Cr2O3", "space_group": "R-3c", "share_of_atoms": 0.385, "formation_energy_eV_per_atom": -2.375, "structure_is_from": "the Materials Project"}, {"formula": "In2O3", "space_group": "Ia-3", "share_of_atoms": 0.385, "formation_energy_eV_per_atom": -1.94, "structure_is_from": "the Materials Project"}, {"formula": "CrO2", "space_group": "P4_2/mnm", "share_of_atoms": 0.231, "formation_energy_eV_per_atom": -2.077, "structure_is_from": "the Materials Project"}], "energy_above_that_mixture_meV_per_atom": 25}, "notes_on_the_results": {"notes": ["A learned potential took the relaxation's first steps, and DFT finished it. Its relaxation looked for no distortion of lower symmetry, except any that an order of spins or orbitals brings. A separate calculation of its harmonic phonons, in the same method, gave an imaginary mode. That may mean that the crystal would distort at 0 K, but in a metal or a magnet it can also be only an error of that calculation. These values are for the structure as given.", "Through its 6 O, In shares edges with 2 In and 3 Cr, and corners with 7 Cr. Through its 6 O, Cr1 shares edges with 2 In and 4 Cr, and corners with 6 In. Through its 6 O, Cr2 shares edges with 2 In and 4 Cr, and corners with 4 In.", "The relaxed crystal is itself among the listed phases, one from Alexandria.", "The magnetic order is undecided, since the lowest states are too close to rank with confidence.", "Occupations of the d shells' natural orbitals, out of 1 for each spin, with U = 1 eV on Cr: Cr1, majority 0.98 × 2, 0.96, 0.31 × 2 and minority 0.25, 0.24, 0.10, 0.09, 0.08; Cr2, majority 0.98, 0.89, 0.84, 0.36, 0.34 and minority 0.28, 0.27, 0.12, 0.11, 0.10.", "The electrons with a U may settle in several states, and this is the lowest that a search found in this cell.", "The crystal comes out as a metal with its U, which suits insulators: a U favours moments, and an order of charges or orbitals that would open a gap can be missed."]}, "run_times": {"relaxation_and_ground_state": ["The learned potential PET-OMat, first guess at the structure, which DFT may not use (13 atoms): 16 s on 4 vCPUs (AMD EPYC).", "r²SCAN+U single point, 13 runs: from 12 s (13 atoms, 216 k-points, light settings) to 34 s (13 atoms, 72 k-points, spin-polarised) on 4 vCPUs (AMD EPYC), summing to 4.4 min.", "r²SCAN+U single point, 15 runs (spin-polarised): from 9 s (13 atoms, 240 k-points, light settings) to 67 s (26 atoms, 120 k-points, light settings) on 16 vCPUs (AMD EPYC), summing to 6.0 min.", "r²SCAN+U search for the lowest filling of the orbitals, 2 runs (spin-polarised, light settings): 14 s (26 atoms, 12 k-points) and 68 s (13 atoms, 24 k-points) on 4 vCPUs (AMD EPYC).", "r²SCAN+U relaxation, 4 runs (spin-polarised): from 27 s (13 atoms, 300 k-points, 6 steps) to 93 s (26 atoms, 160 k-points, 9 steps) on 16 vCPUs (AMD EPYC), summing to 3.0 min.", "r²SCAN+U single point, 7 runs (26 atoms, spin-polarised, light settings): from 40 s (108 k-points) to 77 s (112 k-points) on 16 vCPUs (AMD EPYC), summing to 6.4 min.", "r²SCAN+U single point with band energies (26 atoms, 360 k-points, bands at 240 k-points, spin-polarised): 77 s on 16 vCPUs (AMD EPYC).", "Together these used 4.9 vCPU-hours."]}}